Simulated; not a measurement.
{"material": "amorphous Ho₀.₇Tb₀.₃O₁.₅ on GaN", "family": "amorphous insulators on GaN and silicon carbide", "design": {"channel": "GaN", "host": "Ho", "guest": "Tb", "share": 0.3, "nitrogen": 0}, "what": "one periodic stack of amorphous Ho₀.₇Tb₀.₃O₁.₅ and GaN(0001), with two interfaces", "formula": "Ga120Ho28Tb12H18N120O69", "method": "Quenched from the melt with the learned potential PET-MAD, and partly relaxed in r²SCAN (our DFT code) with the channel's inner planes held. The barriers use this stack's line-up, HSE06 edges for the channel, and dielectric-dependent PBE0 edges for the vibrating glass. The channel is two mirrored halves, whose backs are capped with hydrogen and face each other across a gap.", "check_against_measurements": {"summary": "Barriers for holes were compared with 18 photoemission values from three groups, mostly of simple oxides on GaN. A change of insulator within one group's values was 0.63 eV off, against 1.03 eV for predicting no change, but among the metal oxides alone it was hardly better than predicting no change. Barriers for electrons failed the same check (1.6 eV off, no better than no change), and oxynitrides, the interface's own dipole and the other properties are unchecked.", "properties": {"barrier for holes": {"bar": "missed, with an error in a change of 0.63 eV, where 0.5 was allowed and predicting no change gives 1.03", "least_change_taken_as_resolved": "0.65 eV"}}, "failed": {"barrier for electrons": "an error in a change of 1.63 eV, against a bar of 0.50 and 1.60 for predicting no change"}}, "known_limit": "Against 12 measured cases on GaN and SiC, ten of this method's conduction edges were within about 0.8 eV, as often high as low. MgO's was about 3 eV too low, and that of an oxide of Al and Ti 1.5 eV too high. So a change in the barrier for electrons between insulators was no better than predicting none. Where our DFT code holds a lanthanide's 4f shell in the core, it uses pslibrary's PAW files with an added f projector. That projector was set by agreement with VASP, so a repeat in VASP isn't wholly independent.", "caveats": ["The learned potential treated Ho as Y. DFT has Ho with its 4f shell in the core, so the edges leave out any 4f levels.", "The learned potential treated Tb as Y. DFT has Tb with its 4f shell in the core, so the edges leave out any 4f levels.", "By our own rule, a cell is partly crystallised if its cations' strongest Bragg peak is over half a perfect crystal's. Glassy ones have 0.15 to 0.4 of it, and some lie between.", "The hybrid's gaps of these glasses can miss those of real films by about 2 eV either way. Silica's is 9.9 eV against a measured 8.9 (Afanas'ev and Stesmans, 2000), and MgO's barriers on GaN are 2.3 eV for holes and 0.1 for electrons, against a measured 1.2 and 2.8 (Supardan and colleagues, 2019)."], "quench_ps": 13.8, "partly_crystallised": false, "strongest_bragg_peak_of_the_cations": 0.368, "barriers_ev": {"electrons": 1.562, "holes": 0.916}, "r2scan_gap_at_one_k_point_ev": 2.101, "largest_force_left_ev_angstrom": 0.044, "structure_from_learned_potential": {"lattice_angstrom": [[9.567, 5.524, 0.0], [-9.567, 5.524, 0.0], [0.0, 0.0, 45.747]], "sites_fractional": [["Ga", 0.0055, 0.5003, 0.6137], ["Ga", 0.1651, 0.8312, 0.6142], ["Ga", 0.9971, 0.9952, 0.611], ["Ga", 0.172, 0.3359, 0.6129], ["Ga", 0.3366, 0.6729, 0.6114], ["Ga", 0.3327, 0.1658, 0.6124], ["Ga", 0.5011, 0.5007, 0.6128], ["Ga", 0.6678, 0.8359, 0.6149], ["Ga", 0.5046, 0.0028, 0.6154], ["Ga", 0.6718, 0.3313, 0.614], ["Ga", 0.8323, 0.6655, 0.614], ["Ga", 0.8425, 0.1672, 0.6131], ["N", 0.1667, 0.6678, 0.5988], ["N", 0.3358, 0.9985, 0.6003], ["N", 0.1665, 0.1663, 0.599], ["N", 0.3363, 0.5033, 0.599], ["N", 0.5043, 0.839, 0.5993], ["N", 0.5042, 0.333, 0.5997], ["N", 0.6682, 0.6688, 0.5998], ["N", 0.8315, 0.9976, 0.5984], ["N", 0.6717, 0.166, 0.6003], ["N", 0.836, 0.4996, 0.6004], ["N", 0.9991, 0.8288, 0.5988], ["N", 0.0054, 0.3355, 0.5989], ["Ga", 0.1661, 0.6668, 0.5565], ["Ga", 0.3339, 0.9991, 0.5572], ["Ga", 0.1667, 0.1669, 0.5563], ["Ga", 0.3337, 0.5004, 0.5564], ["Ga", 0.5014, 0.8349, 0.5568], ["Ga", 0.501, 0.3333, 0.5568], ["Ga", 0.6672, 0.6677, 0.557], ["Ga", 0.8324, 0.9992, 0.5563], ["Ga", 0.6672, 0.1662, 0.5571], ["Ga", 0.8336, 0.5001, 0.5571], ["Ga", 0.0001, 0.8322, 0.5564], ["Ga", 0.0006, 0.3338, 0.5565], ["N", 0.0, 0.5, 0.5426], ["N", 0.1667, 0.8333, 0.5426], ["N", 0.0, 0.0, 0.5426], ["N", 0.1667, 0.3333, 0.5426], ["N", 0.3333, 0.6667, 0.5426], ["N", 0.3333, 0.1667, 0.5426], ["N", 0.5, 0.5, 0.5426], ["N", 0.6667, 0.8333, 0.5426], ["N", 0.5, 0.0, 0.5426], ["N", 0.6667, 0.3333, 0.5426], ["N", 0.8333, 0.6667, 0.5426], ["N", 0.8333, 0.1667, 0.5426], ["Ga", 0.0, 0.5, 0.4998], ["Ga", 0.1667, 0.8333, 0.4998], ["Ga", 0.0, 0.0, 0.4998], ["Ga", 0.1667, 0.3333, 0.4998], ["Ga", 0.3333, 0.6667, 0.4998], ["Ga", 0.3333, 0.1667, 0.4998], ["Ga", 0.5, 0.5, 0.4998], ["Ga", 0.6667, 0.8333, 0.4998], ["Ga", 0.5, 0.0, 0.4998], ["Ga", 0.6667, 0.3333, 0.4998], ["Ga", 0.8333, 0.6667, 0.4998], ["Ga", 0.8333, 0.1667, 0.4998], ["N", 0.1667, 0.6667, 0.4858], ["N", 0.3333, 1.0, 0.4858], ["N", 0.1667, 0.1667, 0.4858], ["N", 0.3333, 0.5, 0.4858], ["N", 0.5, 0.8333, 0.4858], ["N", 0.5, 0.3333, 0.4858], ["N", 0.6667, 0.6667, 0.4858], ["N", 0.8333, 1.0, 0.4858], ["N", 0.6667, 0.1667, 0.4858], ["N", 0.8333, 0.5, 0.4858], ["N", 0.0, 0.8333, 0.4858], ["N", 1.0, 0.3333, 0.4858], ["Ga", 0.1667, 0.6667, 0.443], ["Ga", 0.3333, 1.0, 0.443], ["Ga", 0.1667, 0.1667, 0.443], ["Ga", 0.3333, 0.5, 0.443], ["Ga", 0.5, 0.8333, 0.443], ["Ga", 0.5, 0.3333, 0.443], ["Ga", 0.6667, 0.6667, 0.443], ["Ga", 0.8333, 1.0, 0.443], ["Ga", 0.6667, 0.1667, 0.443], ["Ga", 0.8333, 0.5, 0.443], ["Ga", 0.0, 0.8333, 0.443], ["Ga", 1.0, 0.3333, 0.443], ["N", 0.0, 0.5, 0.429], ["N", 0.1667, 0.8333, 0.429], ["N", 0.0, 0.0, 0.429], ["N", 0.1667, 0.3333, 0.429], ["N", 0.3333, 0.6667, 0.429], ["N", 0.3333, 0.1667, 0.429], ["N", 0.5, 0.5, 0.429], ["N", 0.6667, 0.8333, 0.429], ["N", 0.5, 0.0, 0.429], ["N", 0.6667, 0.3333, 0.429], ["N", 0.8333, 0.6667, 0.429], ["N", 0.8333, 0.1667, 0.429], ["Ga", 0.0, 0.5, 0.3862], ["Ga", 0.1667, 0.8333, 0.3862], ["Ga", 0.0, 0.0, 0.3862], ["Ga", 0.1667, 0.3333, 0.3862], ["Ga", 0.3333, 0.6667, 0.3862], ["Ga", 0.3333, 0.1667, 0.3862], ["Ga", 0.5, 0.5, 0.3862], ["Ga", 0.6667, 0.8333, 0.3862], ["Ga", 0.5, 0.0, 0.3862], ["Ga", 0.6667, 0.3333, 0.3862], ["Ga", 0.8333, 0.6667, 0.3862], ["Ga", 0.8333, 0.1667, 0.3862], ["N", 0.1667, 0.6667, 0.3722], ["N", 0.3333, 1.0, 0.3722], ["N", 0.1667, 0.1667, 0.3722], ["N", 0.3333, 0.5, 0.3722], ["N", 0.5, 0.8333, 0.3722], ["N", 0.5, 0.3333, 0.3722], ["N", 0.6667, 0.6667, 0.3722], ["N", 0.8333, 1.0, 0.3722], ["N", 0.6667, 0.1667, 0.3722], ["N", 0.8333, 0.5, 0.3722], ["N", 0.0, 0.8333, 0.3722], ["N", 1.0, 0.3333, 0.3722], ["H", 0.3333, 1.0, 0.3499], ["H", 0.1667, 0.1667, 0.3499], ["H", 0.3333, 0.5, 0.3499], ["H", 0.5, 0.8333, 0.3499], ["H", 0.6667, 0.6667, 0.3499], ["H", 0.6667, 0.1667, 0.3499], ["H", 0.8333, 0.5, 0.3499], ["H", 0.0, 0.8333, 0.3499], ["H", 1.0, 0.3333, 0.3499], ["Ga", 0.0019, 0.5014, 0.0077], ["Ga", 0.1701, 0.8385, 0.0009], ["Ga", 0.0043, 0.9986, 0.9979], ["Ga", 0.1718, 0.3409, 0.9968], ["Ga", 0.3398, 0.67, 0.9985], ["Ga", 0.3363, 0.1661, 0.0085], ["Ga", 0.5047, 0.5031, 0.9978], ["Ga", 0.6773, 0.8376, 0.9998], ["Ga", 0.5071, 0.0017, 0.0022], ["Ga", 0.6686, 0.3297, 0.998], ["Ga", 0.8344, 0.6652, 0.9983], ["Ga", 0.8368, 0.1662, 0.9989], ["N", 0.1711, 0.6693, 0.0138], ["N", 0.338, 0.0008, 0.0162], ["N", 0.1696, 0.1709, 0.0129], ["N", 0.3381, 0.5027, 0.0131], ["N", 0.5058, 0.8331, 0.0143], ["N", 0.5042, 0.3356, 0.0135], ["N", 0.6694, 0.6647, 0.0136], ["N", 0.8427, 0.0047, 0.0143], ["N", 0.6735, 0.1701, 0.0148], ["N", 0.8325, 0.4976, 0.0141], ["N", 1.0, 0.8317, 0.0141], ["N", 0.0049, 0.3347, 0.0136], ["Ga", 0.1693, 0.6685, 0.0574], ["Ga", 0.334, 0.9986, 0.0585], ["Ga", 0.1644, 0.1669, 0.0568], ["Ga", 0.3343, 0.5005, 0.0557], ["Ga", 0.5012, 0.8326, 0.0566], ["Ga", 0.5028, 0.3363, 0.0571], ["Ga", 0.667, 0.6666, 0.0561], ["Ga", 0.8343, 0.0003, 0.0564], ["Ga", 0.6682, 0.1676, 0.0567], ["Ga", 0.8313, 0.4999, 0.0572], ["Ga", 0.999, 0.833, 0.0563], ["Ga", 0.0003, 0.3311, 0.057], ["N", 0.0, 0.5, 0.0708], ["N", 0.1667, 0.8333, 0.0708], ["N", 0.0, 0.0, 0.0708], ["N", 0.1667, 0.3333, 0.0708], ["N", 0.3333, 0.6667, 0.0708], ["N", 0.3333, 0.1667, 0.0708], ["N", 0.5, 0.5, 0.0708], ["N", 0.6667, 0.8333, 0.0708], ["N", 0.5, 0.0, 0.0708], ["N", 0.6667, 0.3333, 0.0708], ["N", 0.8333, 0.6667, 0.0708], ["N", 0.8333, 0.1667, 0.0708], ["Ga", 0.0, 0.5, 0.1135], ["Ga", 0.1667, 0.8333, 0.1135], ["Ga", 0.0, 0.0, 0.1135], ["Ga", 0.1667, 0.3333, 0.1135], ["Ga", 0.3333, 0.6667, 0.1135], ["Ga", 0.3333, 0.1667, 0.1135], ["Ga", 0.5, 0.5, 0.1135], ["Ga", 0.6667, 0.8333, 0.1135], ["Ga", 0.5, 0.0, 0.1135], ["Ga", 0.6667, 0.3333, 0.1135], ["Ga", 0.8333, 0.6667, 0.1135], ["Ga", 0.8333, 0.1667, 0.1135], ["N", 0.1667, 0.6667, 0.1275], ["N", 0.3333, 1.0, 0.1275], ["N", 0.1667, 0.1667, 0.1275], ["N", 0.3333, 0.5, 0.1275], ["N", 0.5, 0.8333, 0.1275], ["N", 0.5, 0.3333, 0.1275], ["N", 0.6667, 0.6667, 0.1275], ["N", 0.8333, 1.0, 0.1275], ["N", 0.6667, 0.1667, 0.1275], ["N", 0.8333, 0.5, 0.1275], ["N", 0.0, 0.8333, 0.1275], ["N", 1.0, 0.3333, 0.1275], ["Ga", 0.1667, 0.6667, 0.1703], ["Ga", 0.3333, 1.0, 0.1703], ["Ga", 0.1667, 0.1667, 0.1703], ["Ga", 0.3333, 0.5, 0.1703], ["Ga", 0.5, 0.8333, 0.1703], ["Ga", 0.5, 0.3333, 0.1703], ["Ga", 0.6667, 0.6667, 0.1703], ["Ga", 0.8333, 1.0, 0.1703], ["Ga", 0.6667, 0.1667, 0.1703], ["Ga", 0.8333, 0.5, 0.1703], ["Ga", 0.0, 0.8333, 0.1703], ["Ga", 1.0, 0.3333, 0.1703], ["N", 0.0, 0.5, 0.1843], ["N", 0.1667, 0.8333, 0.1843], ["N", 0.0, 0.0, 0.1843], ["N", 0.1667, 0.3333, 0.1843], ["N", 0.3333, 0.6667, 0.1843], ["N", 0.3333, 0.1667, 0.1843], ["N", 0.5, 0.5, 0.1843], ["N", 0.6667, 0.8333, 0.1843], ["N", 0.5, 0.0, 0.1843], ["N", 0.6667, 0.3333, 0.1843], ["N", 0.8333, 0.6667, 0.1843], ["N", 0.8333, 0.1667, 0.1843], ["Ga", 0.0, 0.5, 0.2271], ["Ga", 0.1667, 0.8333, 0.2271], ["Ga", 0.0, 0.0, 0.2271], ["Ga", 0.1667, 0.3333, 0.2271], ["Ga", 0.3333, 0.6667, 0.2271], ["Ga", 0.3333, 0.1667, 0.2271], ["Ga", 0.5, 0.5, 0.2271], ["Ga", 0.6667, 0.8333, 0.2271], ["Ga", 0.5, 0.0, 0.2271], ["Ga", 0.6667, 0.3333, 0.2271], ["Ga", 0.8333, 0.6667, 0.2271], ["Ga", 0.8333, 0.1667, 0.2271], ["N", 0.1667, 0.6667, 0.2411], ["N", 0.3333, 1.0, 0.2411], ["N", 0.1667, 0.1667, 0.2411], ["N", 0.3333, 0.5, 0.2411], ["N", 0.5, 0.8333, 0.2411], ["N", 0.5, 0.3333, 0.2411], ["N", 0.6667, 0.6667, 0.2411], ["N", 0.8333, 1.0, 0.2411], ["N", 0.6667, 0.1667, 0.2411], ["N", 0.8333, 0.5, 0.2411], ["N", 0.0, 0.8333, 0.2411], ["N", 1.0, 0.3333, 0.2411], ["H", 0.3333, 1.0, 0.2634], ["H", 0.1667, 0.1667, 0.2634], ["H", 0.3333, 0.5, 0.2634], ["H", 0.5, 0.8333, 0.2634], ["H", 0.6667, 0.6667, 0.2634], ["H", 0.6667, 0.1667, 0.2634], ["H", 0.8333, 0.5, 0.2634], ["H", 0.0, 0.8333, 0.2634], ["H", 1.0, 0.3333, 0.2634], ["Tb", 0.6281, 0.3021, 0.7458], ["O", 0.5644, 0.0521, 0.8381], ["O", 0.794, 0.3287, 0.7141], ["Ho", 0.0494, 0.1547, 0.6766], ["O", 0.3254, 0.7193, 0.7691], ["O", 0.1865, 0.3438, 0.6539], ["O", 0.1446, 0.4367, 0.7803], ["O", 0.976, 0.191, 0.8962], ["O", 0.2792, 0.8036, 0.8371], ["O", 0.0508, 0.0411, 0.7651], ["Tb", 0.4525, 0.4967, 0.8672], ["Ho", 0.507, 0.3285, 0.676], ["O", 0.806, 0.8899, 0.8413], ["O", 0.8096, 0.8097, 0.7126], ["Ho", 0.52, 0.8871, 0.8708], ["O", 0.5202, 0.1182, 0.776], ["Ho", 0.3292, 0.5288, 0.7487], ["Ho", 0.4827, 0.8267, 0.6835], ["O", 0.6464, 0.828, 0.6553], ["O", 0.9437, 0.2023, 0.8333], ["O", 0.8758, 0.1693, 0.6525], ["O", 0.5023, 0.4939, 0.6529], ["Ho", 0.9165, 0.3192, 0.8701], ["O", 0.483, 0.701, 0.844], ["Tb", 0.2042, 0.5207, 0.6766], ["Ho", 0.7345, 0.1505, 0.6848], ["O", 0.8859, 0.626, 0.897], ["O", 0.4397, 0.2275, 0.8306], ["O", 0.4637, 0.5947, 0.7866], ["Ho", 0.3356, 0.323, 0.9331], ["O", 0.9756, 0.6733, 0.7124], ["O", 0.3249, 0.4633, 0.9055], ["Ho", 0.0194, 0.8686, 0.7965], ["O", 0.4898, 0.341, 0.8976], ["O", 0.7726, 0.338, 0.8379], ["Ho", 0.6478, 0.7687, 0.8077], ["O", 0.3881, 0.733, 0.9037], ["O", 0.6695, 0.9462, 0.9087], ["Ho", 0.4607, 0.3988, 0.8018], ["O", 0.1054, 0.514, 0.8733], ["Ho", 0.7017, 0.4821, 0.9239], ["O", 0.9667, 0.6575, 0.7737], ["Tb", 0.3673, 0.0181, 0.8147], ["O", 0.9564, 0.9128, 0.8971], ["Tb", 0.1054, 0.2291, 0.7975], ["Tb", 0.4842, 0.9286, 0.7535], ["Ho", 0.1959, 0.5413, 0.9199], ["O", 0.9498, 0.7057, 0.8347], ["O", 0.8052, 0.345, 0.7762], ["Tb", 0.9929, 0.0621, 0.86], ["O", 0.5062, 0.4941, 0.9571], ["O", 0.6355, 0.976, 0.7173], ["Ho", 0.3489, 0.8754, 0.9328], ["O", 0.8406, 0.6408, 0.9591], ["O", 0.9066, 0.1672, 0.7742], ["Ho", 0.2935, 0.6052, 0.8149], ["O", 0.1463, 0.0332, 0.7022], ["O", 0.4343, 0.6221, 0.7048], ["O", 0.6824, 0.3225, 0.6557], ["O", 0.3124, 0.3089, 0.7639], ["O", 0.9321, 0.1702, 0.7129], ["Ho", 0.545, 0.7121, 0.9314], ["Ho", 0.5687, 0.2303, 0.8674], ["Ho", 0.0061, 0.8002, 0.9326], ["O", 0.6298, 0.6311, 0.8992], ["Tb", 0.8012, 0.7201, 0.8678], ["O", 0.1411, 0.5187, 0.7224], ["O", 0.6511, 0.9381, 0.7812], ["O", 0.8096, 0.7967, 0.7761], ["O", 0.018, 0.4988, 0.6544], ["O", 0.7087, 0.8428, 0.961], ["Ho", 0.0975, 0.7002, 0.8672], ["O", 0.1887, 0.8679, 0.9623], ["Ho", 0.8331, 0.9819, 0.7464], ["O", 0.4757, 0.0413, 0.899], ["Ho", 0.8022, 0.6489, 0.7436], ["O", 0.1837, 0.36, 0.9572], ["O", 0.8197, 0.6538, 0.6554], ["Ho", 0.9852, 0.8356, 0.6813], ["O", 0.5075, 0.01, 0.9632], ["Tb", 0.6655, 0.1488, 0.9326], ["O", 0.2948, 0.4062, 0.8299], ["O", 0.6407, 0.5529, 0.8341], ["Ho", 0.3184, 0.9984, 0.6798], ["Ho", 0.9605, 0.3417, 0.7463], ["O", 0.6595, 0.4909, 0.7083], ["O", 0.6572, 0.3203, 0.9584], ["Ho", 0.8795, 0.0264, 0.9303], ["Tb", 0.1491, 0.7148, 0.7445], ["O", 0.1488, 0.7331, 0.9129], ["O", 0.3332, 0.1668, 0.6525], ["O", 0.333, 0.695, 0.6511], ["O", 0.84, 0.1666, 0.9592], ["Tb", 0.2486, 0.102, 0.7448], ["O", 0.0241, 0.9969, 0.9584], ["O", 0.3305, 0.8568, 0.7137], ["O", 0.9754, 0.9758, 0.6504], ["O", 0.447, 0.1788, 0.714], ["Ho", 0.8102, 0.5089, 0.8083], ["Ho", 0.7476, 0.1607, 0.8054], ["O", 0.1523, 0.8366, 0.6544], ["O", 0.6501, 0.4721, 0.7732], ["O", 0.5137, 0.0149, 0.6578], ["O", 0.128, 0.0528, 0.8254], ["Tb", 0.6399, 0.6609, 0.6818], ["Ho", 0.8589, 0.4994, 0.6811], ["O", 0.2291, 0.9256, 0.7726], ["O", 0.7488, 0.3158, 0.8999], ["O", 0.3419, 0.6815, 0.9584]]}, "structure_after_r2scan": {"lattice_angstrom": [[9.567, 5.524, 0.0], [-9.567, 5.524, 0.0], [0.0, 0.0, 45.747]], "sites_fractional": [["Ga", 0.0014, 0.4999, 0.6139], ["Ga", 0.1617, 0.8309, 0.6146], ["Ga", 0.9938, 0.9947, 0.6115], ["Ga", 0.1678, 0.3339, 0.6135], ["Ga", 0.3328, 0.6722, 0.6121], ["Ga", 0.3295, 0.1649, 0.6121], ["Ga", 0.4978, 0.5008, 0.6126], ["Ga", 0.6633, 0.8365, 0.6154], ["Ga", 0.5001, 0.0019, 0.616], ["Ga", 0.6682, 0.3309, 0.614], ["Ga", 0.829, 0.6656, 0.6143], ["Ga", 0.8383, 0.1664, 0.6136], ["N", 0.1635, 0.6673, 0.5991], ["N", 0.3324, 0.9975, 0.6003], ["N", 0.163, 0.1655, 0.5991], ["N", 0.3319, 0.5022, 0.5993], ["N", 0.5001, 0.8383, 0.5996], ["N", 0.5013, 0.3331, 0.5997], ["N", 0.6652, 0.6697, 0.6001], ["N", 0.8284, 0.9974, 0.5987], ["N", 0.6679, 0.165, 0.6006], ["N", 0.8327, 0.4997, 0.6004], ["N", 0.996, 0.8287, 0.599], ["N", 0.0018, 0.3346, 0.5993], ["Ga", 0.1659, 0.6669, 0.5567], ["Ga", 0.3335, 0.9989, 0.5573], ["Ga", 0.1661, 0.1668, 0.5565], ["Ga", 0.3329, 0.5002, 0.5566], ["Ga", 0.5008, 0.8348, 0.557], ["Ga", 0.5007, 0.3335, 0.5568], ["Ga", 0.6671, 0.6681, 0.5572], ["Ga", 0.8319, 0.9993, 0.5566], ["Ga", 0.6665, 0.1658, 0.5574], ["Ga", 0.8335, 0.5003, 0.5572], ["Ga", 0.9996, 0.8322, 0.5567], ["Ga", 0.0003, 0.3336, 0.5568], ["N", 0.0, 0.5, 0.5426], ["N", 0.1667, 0.8333, 0.5426], ["N", 0.0, 0.0, 0.5426], ["N", 0.1667, 0.3333, 0.5426], ["N", 0.3333, 0.6667, 0.5426], ["N", 0.3333, 0.1667, 0.5426], ["N", 0.5, 0.5, 0.5426], ["N", 0.6667, 0.8333, 0.5426], ["N", 0.5, 0.0, 0.5426], ["N", 0.6667, 0.3333, 0.5426], ["N", 0.8333, 0.6667, 0.5426], ["N", 0.8333, 0.1667, 0.5426], ["Ga", 0.0, 0.5, 0.4998], ["Ga", 0.1667, 0.8333, 0.4998], ["Ga", 0.0, 0.0, 0.4998], ["Ga", 0.1667, 0.3333, 0.4998], ["Ga", 0.3333, 0.6667, 0.4998], ["Ga", 0.3333, 0.1667, 0.4998], ["Ga", 0.5, 0.5, 0.4998], ["Ga", 0.6667, 0.8333, 0.4998], ["Ga", 0.5, 0.0, 0.4998], ["Ga", 0.6667, 0.3333, 0.4998], ["Ga", 0.8333, 0.6667, 0.4998], ["Ga", 0.8333, 0.1667, 0.4998], ["N", 0.1667, 0.6667, 0.4858], ["N", 0.3333, 1.0, 0.4858], ["N", 0.1667, 0.1667, 0.4858], ["N", 0.3333, 0.5, 0.4858], ["N", 0.5, 0.8333, 0.4858], ["N", 0.5, 0.3333, 0.4858], ["N", 0.6667, 0.6667, 0.4858], ["N", 0.8333, 1.0, 0.4858], ["N", 0.6667, 0.1667, 0.4858], ["N", 0.8333, 0.5, 0.4858], ["N", 0.0, 0.8333, 0.4858], ["N", 1.0, 0.3333, 0.4858], ["Ga", 0.1667, 0.6667, 0.443], ["Ga", 0.3333, 1.0, 0.443], ["Ga", 0.1667, 0.1667, 0.443], ["Ga", 0.3333, 0.5, 0.443], ["Ga", 0.5, 0.8333, 0.443], ["Ga", 0.5, 0.3333, 0.443], ["Ga", 0.6667, 0.6667, 0.443], ["Ga", 0.8333, 1.0, 0.443], ["Ga", 0.6667, 0.1667, 0.443], ["Ga", 0.8333, 0.5, 0.443], ["Ga", 0.0, 0.8333, 0.443], ["Ga", 1.0, 0.3333, 0.443], ["N", 0.0, 0.5, 0.429], ["N", 0.1667, 0.8333, 0.429], ["N", 0.0, 0.0, 0.429], ["N", 0.1667, 0.3333, 0.429], ["N", 0.3333, 0.6667, 0.429], ["N", 0.3333, 0.1667, 0.429], ["N", 0.5, 0.5, 0.429], ["N", 0.6667, 0.8333, 0.429], ["N", 0.5, 0.0, 0.429], ["N", 0.6667, 0.3333, 0.429], ["N", 0.8333, 0.6667, 0.429], ["N", 0.8333, 0.1667, 0.429], ["Ga", 0.0, 0.5, 0.3862], ["Ga", 0.1667, 0.8333, 0.3862], ["Ga", 0.0, 0.0, 0.3862], ["Ga", 0.1667, 0.3333, 0.3862], ["Ga", 0.3333, 0.6667, 0.3862], ["Ga", 0.3333, 0.1667, 0.3862], ["Ga", 0.5, 0.5, 0.3862], ["Ga", 0.6667, 0.8333, 0.3862], ["Ga", 0.5, 0.0, 0.3862], ["Ga", 0.6667, 0.3333, 0.3862], ["Ga", 0.8333, 0.6667, 0.3862], ["Ga", 0.8333, 0.1667, 0.3862], ["N", 0.1667, 0.6667, 0.3722], ["N", 0.3333, 1.0, 0.3722], ["N", 0.1667, 0.1667, 0.3722], ["N", 0.3333, 0.5, 0.3722], ["N", 0.5, 0.8333, 0.3722], ["N", 0.5, 0.3333, 0.3722], ["N", 0.6667, 0.6667, 0.3722], ["N", 0.8333, 1.0, 0.3722], ["N", 0.6667, 0.1667, 0.3722], ["N", 0.8333, 0.5, 0.3722], ["N", 0.0, 0.8333, 0.3722], ["N", 1.0, 0.3333, 0.3722], ["H", 0.3333, 1.0, 0.3499], ["H", 0.1667, 0.1667, 0.3499], ["H", 0.3333, 0.5, 0.3499], ["H", 0.5, 0.8333, 0.3499], ["H", 0.6667, 0.6667, 0.3499], ["H", 0.6667, 0.1667, 0.3499], ["H", 0.8333, 0.5, 0.3499], ["H", 0.0, 0.8333, 0.3499], ["H", 1.0, 0.3333, 0.3499], ["Ga", 0.9996, 0.5006, 0.0072], ["Ga", 0.1673, 0.8389, 0.0], ["Ga", 0.9996, 0.9964, 0.997], ["Ga", 0.1693, 0.3405, 0.9963], ["Ga", 0.3375, 0.6695, 0.9976], ["Ga", 0.3339, 0.1649, 0.0079], ["Ga", 0.5031, 0.5035, 0.9974], ["Ga", 0.6726, 0.8355, 0.9985], ["Ga", 0.5035, 0.0005, 0.0017], ["Ga", 0.666, 0.3291, 0.9978], ["Ga", 0.832, 0.6643, 0.998], ["Ga", 0.8332, 0.1638, 0.9982], ["N", 0.1691, 0.6694, 0.0132], ["N", 0.3351, 0.9997, 0.016], ["N", 0.1664, 0.1692, 0.0122], ["N", 0.336, 0.5024, 0.0127], ["N", 0.5029, 0.8323, 0.0138], ["N", 0.5018, 0.3353, 0.0132], ["N", 0.6677, 0.6651, 0.0133], ["N", 0.8383, 0.002, 0.0137], ["N", 0.6708, 0.1688, 0.0143], ["N", 0.8304, 0.4971, 0.0139], ["N", 0.9975, 0.831, 0.0138], ["N", 0.0017, 0.3331, 0.0131], ["Ga", 0.1694, 0.6689, 0.0569], ["Ga", 0.3338, 0.9985, 0.0582], ["Ga", 0.1638, 0.1667, 0.0564], ["Ga", 0.3341, 0.5006, 0.0554], ["Ga", 0.501, 0.8325, 0.0562], ["Ga", 0.5024, 0.3362, 0.0568], ["Ga", 0.6668, 0.6669, 0.0558], ["Ga", 0.8335, 0.9997, 0.0559], ["Ga", 0.6679, 0.1674, 0.0564], ["Ga", 0.8311, 0.5001, 0.057], ["Ga", 0.9987, 0.833, 0.056], ["Ga", 0.9999, 0.3309, 0.0567], ["N", 0.0, 0.5, 0.0708], ["N", 0.1667, 0.8333, 0.0708], ["N", 0.0, 0.0, 0.0708], ["N", 0.1667, 0.3333, 0.0708], ["N", 0.3333, 0.6667, 0.0708], ["N", 0.3333, 0.1667, 0.0708], ["N", 0.5, 0.5, 0.0708], ["N", 0.6667, 0.8333, 0.0708], ["N", 0.5, 0.0, 0.0708], ["N", 0.6667, 0.3333, 0.0708], ["N", 0.8333, 0.6667, 0.0708], ["N", 0.8333, 0.1667, 0.0708], ["Ga", 0.0, 0.5, 0.1135], ["Ga", 0.1667, 0.8333, 0.1135], ["Ga", 0.0, 0.0, 0.1135], ["Ga", 0.1667, 0.3333, 0.1135], ["Ga", 0.3333, 0.6667, 0.1135], ["Ga", 0.3333, 0.1667, 0.1135], ["Ga", 0.5, 0.5, 0.1135], ["Ga", 0.6667, 0.8333, 0.1135], ["Ga", 0.5, 0.0, 0.1135], ["Ga", 0.6667, 0.3333, 0.1135], ["Ga", 0.8333, 0.6667, 0.1135], ["Ga", 0.8333, 0.1667, 0.1135], ["N", 0.1667, 0.6667, 0.1275], ["N", 0.3333, 1.0, 0.1275], ["N", 0.1667, 0.1667, 0.1275], ["N", 0.3333, 0.5, 0.1275], ["N", 0.5, 0.8333, 0.1275], ["N", 0.5, 0.3333, 0.1275], ["N", 0.6667, 0.6667, 0.1275], ["N", 0.8333, 1.0, 0.1275], ["N", 0.6667, 0.1667, 0.1275], ["N", 0.8333, 0.5, 0.1275], ["N", 0.0, 0.8333, 0.1275], ["N", 1.0, 0.3333, 0.1275], ["Ga", 0.1667, 0.6667, 0.1703], ["Ga", 0.3333, 1.0, 0.1703], ["Ga", 0.1667, 0.1667, 0.1703], ["Ga", 0.3333, 0.5, 0.1703], ["Ga", 0.5, 0.8333, 0.1703], ["Ga", 0.5, 0.3333, 0.1703], ["Ga", 0.6667, 0.6667, 0.1703], ["Ga", 0.8333, 1.0, 0.1703], ["Ga", 0.6667, 0.1667, 0.1703], ["Ga", 0.8333, 0.5, 0.1703], ["Ga", 0.0, 0.8333, 0.1703], ["Ga", 1.0, 0.3333, 0.1703], ["N", 0.0, 0.5, 0.1843], ["N", 0.1667, 0.8333, 0.1843], ["N", 0.0, 0.0, 0.1843], ["N", 0.1667, 0.3333, 0.1843], ["N", 0.3333, 0.6667, 0.1843], ["N", 0.3333, 0.1667, 0.1843], ["N", 0.5, 0.5, 0.1843], ["N", 0.6667, 0.8333, 0.1843], ["N", 0.5, 0.0, 0.1843], ["N", 0.6667, 0.3333, 0.1843], ["N", 0.8333, 0.6667, 0.1843], ["N", 0.8333, 0.1667, 0.1843], ["Ga", 0.0, 0.5, 0.2271], ["Ga", 0.1667, 0.8333, 0.2271], ["Ga", 0.0, 0.0, 0.2271], ["Ga", 0.1667, 0.3333, 0.2271], ["Ga", 0.3333, 0.6667, 0.2271], ["Ga", 0.3333, 0.1667, 0.2271], ["Ga", 0.5, 0.5, 0.2271], ["Ga", 0.6667, 0.8333, 0.2271], ["Ga", 0.5, 0.0, 0.2271], ["Ga", 0.6667, 0.3333, 0.2271], ["Ga", 0.8333, 0.6667, 0.2271], ["Ga", 0.8333, 0.1667, 0.2271], ["N", 0.1667, 0.6667, 0.2411], ["N", 0.3333, 1.0, 0.2411], ["N", 0.1667, 0.1667, 0.2411], ["N", 0.3333, 0.5, 0.2411], ["N", 0.5, 0.8333, 0.2411], ["N", 0.5, 0.3333, 0.2411], ["N", 0.6667, 0.6667, 0.2411], ["N", 0.8333, 1.0, 0.2411], ["N", 0.6667, 0.1667, 0.2411], ["N", 0.8333, 0.5, 0.2411], ["N", 0.0, 0.8333, 0.2411], ["N", 1.0, 0.3333, 0.2411], ["H", 0.3333, 1.0, 0.2634], ["H", 0.1667, 0.1667, 0.2634], ["H", 0.3333, 0.5, 0.2634], ["H", 0.5, 0.8333, 0.2634], ["H", 0.6667, 0.6667, 0.2634], ["H", 0.6667, 0.1667, 0.2634], ["H", 0.8333, 0.5, 0.2634], ["H", 0.0, 0.8333, 0.2634], ["H", 1.0, 0.3333, 0.2634], ["Tb", 0.6125, 0.3031, 0.7446], ["O", 0.5488, 0.056, 0.8372], ["O", 0.7836, 0.3275, 0.7137], ["Ho", 0.0342, 0.1497, 0.6776], ["O", 0.3165, 0.7178, 0.7699], ["O", 0.1734, 0.3367, 0.6546], ["O", 0.1314, 0.4387, 0.7807], ["O", 0.9647, 0.1828, 0.8958], ["O", 0.2768, 0.8057, 0.8405], ["O", 0.0393, 0.0397, 0.7666], ["Tb", 0.4467, 0.477, 0.866], ["Ho", 0.5004, 0.3298, 0.6752], ["O", 0.8364, 0.8863, 0.834], ["O", 0.8044, 0.8143, 0.7123], ["Ho", 0.4894, 0.8806, 0.8687], ["O", 0.4648, 0.1218, 0.7733], ["Ho", 0.3154, 0.5297, 0.7493], ["Ho", 0.4692, 0.8267, 0.685], ["O", 0.6346, 0.8309, 0.6557], ["O", 0.9329, 0.195, 0.834], ["O", 0.8647, 0.166, 0.6533], ["O", 0.4951, 0.4953, 0.6526], ["Ho", 0.909, 0.3141, 0.8708], ["O", 0.4821, 0.7043, 0.8437], ["Tb", 0.1934, 0.5172, 0.6773], ["Ho", 0.7223, 0.1478, 0.6854], ["O", 0.8796, 0.6252, 0.8969], ["O", 0.439, 0.2495, 0.8335], ["O", 0.4539, 0.5949, 0.7869], ["Ho", 0.3363, 0.3311, 0.9335], ["O", 0.9633, 0.6704, 0.7127], ["O", 0.3259, 0.468, 0.9051], ["Ho", 0.9936, 0.8616, 0.7982], ["O", 0.4826, 0.3347, 0.8986], ["O", 0.7677, 0.3342, 0.8383], ["Ho", 0.6397, 0.7692, 0.8072], ["O", 0.3724, 0.7297, 0.9027], ["O", 0.6549, 0.9328, 0.9058], ["Ho", 0.4525, 0.4006, 0.8001], ["O", 0.0961, 0.5074, 0.8737], ["Ho", 0.6961, 0.4817, 0.9236], ["O", 0.9437, 0.6507, 0.7741], ["Tb", 0.3385, 0.0236, 0.817], ["O", 0.9449, 0.9076, 0.8961], ["Tb", 0.0979, 0.2325, 0.7968], ["Tb", 0.4677, 0.932, 0.7554], ["Ho", 0.1905, 0.5399, 0.9196], ["O", 0.9424, 0.6899, 0.8347], ["O", 0.7812, 0.3299, 0.7764], ["Tb", 0.9976, 0.0612, 0.8596], ["O", 0.5051, 0.4963, 0.9567], ["O", 0.6207, 0.9781, 0.7187], ["Ho", 0.3387, 0.8708, 0.9326], ["O", 0.8358, 0.6392, 0.9586], ["O", 0.897, 0.1678, 0.7746], ["Ho", 0.2898, 0.6049, 0.8156], ["O", 0.1377, 0.031, 0.703], ["O", 0.4241, 0.6241, 0.7058], ["O", 0.6749, 0.323, 0.6555], ["O", 0.2979, 0.3099, 0.7637], ["O", 0.9169, 0.1679, 0.7136], ["Ho", 0.5357, 0.7107, 0.9278], ["Ho", 0.5649, 0.2273, 0.8675], ["Ho", 0.9972, 0.7976, 0.9322], ["O", 0.6225, 0.6216, 0.8981], ["Tb", 0.7951, 0.7162, 0.8666], ["O", 0.1282, 0.5138, 0.7233], ["O", 0.6392, 0.943, 0.7829], ["O", 0.7922, 0.7959, 0.7741], ["O", 0.0085, 0.4986, 0.6545], ["O", 0.6911, 0.8375, 0.9593], ["Ho", 0.0869, 0.6914, 0.8682], ["O", 0.1825, 0.8738, 0.9615], ["Ho", 0.8219, 0.9822, 0.7472], ["O", 0.4647, 0.0381, 0.8988], ["Ho", 0.7905, 0.6489, 0.7431], ["O", 0.1794, 0.3619, 0.9566], ["O", 0.8138, 0.6544, 0.6556], ["Ho", 0.9786, 0.8351, 0.6821], ["O", 0.4948, 0.0081, 0.9629], ["Tb", 0.6557, 0.1468, 0.9324], ["O", 0.2848, 0.4065, 0.8289], ["O", 0.6356, 0.5567, 0.8319], ["Ho", 0.3096, 0.0013, 0.6804], ["Ho", 0.944, 0.3379, 0.7464], ["O", 0.6514, 0.4902, 0.7079], ["O", 0.6559, 0.3213, 0.9582], ["Ho", 0.8624, 0.0158, 0.9289], ["Tb", 0.1328, 0.7101, 0.7464], ["O", 0.1353, 0.7212, 0.9144], ["O", 0.3301, 0.1664, 0.652], ["O", 0.3256, 0.6927, 0.6518], ["O", 0.83, 0.1579, 0.9585], ["Tb", 0.2422, 0.0955, 0.7468], ["O", 0.0051, 0.9865, 0.9575], ["O", 0.3171, 0.8578, 0.7149], ["O", 0.969, 0.9752, 0.6509], ["O", 0.4356, 0.1814, 0.7122], ["Ho", 0.7946, 0.5014, 0.8083], ["Ho", 0.7453, 0.1604, 0.8073], ["O", 0.146, 0.8384, 0.6547], ["O", 0.6398, 0.4739, 0.7725], ["O", 0.5041, 0.0132, 0.6583], ["O", 0.141, 0.0465, 0.8261], ["Tb", 0.6306, 0.664, 0.6821], ["Ho", 0.8494, 0.4989, 0.6813], ["O", 0.2008, 0.9087, 0.775], ["O", 0.7425, 0.3156, 0.8995], ["O", 0.337, 0.6815, 0.9575]]}, "definitions": "The barrier for holes is the channel's valence edge less the insulator's, and that for electrons is the insulator's conduction edge less the channel's. By our own rule, the glass's valence edge passes over one filled level for every 20 anions, which in oxides usually puts it 0.2 to 0.7 eV under the highest, and with nitrogen can put it further. Its conduction edge passes over up to as many empty levels that are spread over fewer than ten atoms.", "run_times": ["r²SCAN and HSE06 on the channel's crystal in our DFT code (4 atoms): 11 s on 16 vCPUs (Intel Xeon).", "melt, quench and vibrations of the glass with PET-MAD, 6 runs (100 atoms): 1,574 to 2,303 s each on 4 vCPUs (AMD EPYC).", "r²SCAN relaxation of the glass in our DFT code, 6 runs (100 atoms): 156 to 821 s each on 16 vCPUs (Intel Xeon).", "levels of the glass in our DFT code, once with HSE06 and twice with dielectric-dependent PBE0, 6 runs (100 atoms): 279 to 412 s each on 16 vCPUs (Intel Xeon).", "melt and quench of the insulator on the channel with PET-MAD, 10 runs (277 atoms): 1,018 to 1,668 s each on 16 vCPUs (AMD EPYC, Intel Xeon).", "r²SCAN relaxation of the stack in our DFT code, 10 runs (367 atoms): 506 to 713 s each on 16 vCPUs (Intel Xeon)."]}